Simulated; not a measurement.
{"formula": "CuSb(PO4)2", "space_group": "P2_1/m", "property": "band gap", "method": {"name": "HSE06, without phonons or spin–orbit coupling, but for the values that name the coupling", "program": "dft", "known_error": "In our tests on nine magnetic oxides of copper, HSE06's gap was always wider than the measured one, by 1.4 eV on average."}, "notes": ["Whether the gap is direct is judged in the zone of the magnetic cell, which is twice as large as the crystal's primitive cell and folds its bands.", "That is with the moments along c, and is only an estimate, since a magnet's band edges may be other states in the two methods.", "The remaining notes are on the crystal's structure and ground state.", "r²SCAN binds monovalent Cu in oxides too weakly against divalent Cu and the metal, by about 0.1 eV for each Cu atom in our test against measurement. So it makes Cu₂O unstable against CuO and Cu, though the real one is stable.", "r²SCAN can choose the wrong magnetic order, or give one to a crystal that really has none."], "caution": "The crystal's structure or ground state is in some doubt; see the notes after the results.", "structure": {"cell": {"a": 4.844, "b": 6.211, "c": 9.862, "beta": 95.55}, "sites": [["Cu", "2e", 0.1328, 0.25, 0.2084], ["Sb", "2e", 0.4215, 0.25, 0.7051], ["P", "2e", 0.645, 0.25, 0.4067], ["P", "2e", 0.898, 0.25, 0.9026], ["O", "2e", 0.2037, 0.25, 0.8751], ["O", "2e", 0.3304, 0.25, 0.3822], ["O", "2e", 0.7238, 0.25, 0.562], ["O", "2e", 0.8744, 0.25, 0.0534], ["O", "4f", 0.2244, 0.5538, 0.661], ["O", "4f", 0.2698, 0.5601, 0.1729]], "relaxed_in": "r²SCAN", "starting_structure": "a calculated one from the Alexandria database"}, "values": {"band_gap_eV": 0.99, "gap_type": "indirect", "least_direct_gap_eV": 1.04, "band_gap_with_spin_orbit_eV": 0.99, "sizes_of_the_largest_moments_within_atomic_spheres_μB": {"Cu": 0.78, "Sb": 0.14, "O": 0.1}}, "ground_state": {"method": "r²SCAN", "program": "dft", "energy_above_hull_meV_per_atom": 105, "band_gap_eV": 0.18, "band_gap_with_spin_orbit_eV": 0.18, "magnetic_order": "antiferromagnetic"}, "notes_on_the_results": {"notes": ["Spin–orbit coupling doesn't change the gap in r²SCAN on this structure, and so is taken not to change HSE06's.", "The coupling changes the ground state's gap by at most a third, and on average narrows its direct gaps by under a third of the least one, so the bands are taken not to be inverted by it.", "The remaining notes are on the crystal's structure and ground state.", "In its magnetic order, a distortion strains the crystal by up to 0.2% and shifts atoms by up to 0.04 Å, which is averaged out in the structure that is given.", "The ground state's band edges weren't searched for again with spin–orbit coupling, so its gap with that may be too wide."]}, "run_times": {"this_property": ["HSE06 single point with band energies, 4 runs (48 atoms, 18 k-points, spin-polarised): from 99 s (bands at 11 k-points) to 1.8 min (bands at 14 k-points) on 32 vCPUs (AMD EPYC), summing to 7.0 min."]}}